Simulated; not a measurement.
{"formula": "Cs3Ag3Sb2", "space_group": "R-3m", "property": "relaxed structure and formation energy", "method": {"name": "r²SCAN+rVV10", "program": "dft"}, "notes": ["A learned potential took the relaxation's first steps, and DFT finished it. No distortion of lower symmetry was looked for, except any that an order of spins or orbitals brings, so the crystal may be unstable against one.", "The values with spin–orbit coupling rest on a further run, with no atom moved. All the others leave it out.", "The hull is built from a list of measured and predicted phases of these elements, in the same method. Most of those were relaxed by a learned potential and then loosely by DFT, which in a few left the potential's cell as it was.", "In our tests the cohesive energies of 22 transition metals missed by 0.4 eV per atom on average, and a compound carries its elements' errors in proportion.", "A label such as Cs1 counts that element's sites, in the structure's order.", "The formation energy is relative to bcc Cs, fcc Ag and rhombohedral Sb.", "Our list of phases has no other structure of this formula, so none was compared.", "The gap in r²SCAN+rVV10 is typically 20 to 30% too narrow, by our tests."], "structure": {"cell": {"a": 6.603, "c": 23.015}, "sites": [["Cs", "3a", 0, 0, 0], ["Cs", "6c", 0, 0, 0.414], ["Ag", "9d", 0.5, 0, 0.5], ["Sb", "6c", 0, 0, 0.2497]], "relaxed_in": "r²SCAN+rVV10", "before_relaxation": {"source": "a calculated one, made by putting other elements into a structure from the Materials Project or the Crystallography Open Database and relaxing it with the learned potential PET-OMat", "space_group": "R-3m", "cell": {"a": 6.858, "c": 23.118}, "sites": [["Cs", "3a", 0, 0, 0], ["Cs", "6c", 0, 0, 0.4126], ["Ag", "9d", 0.5, 0, 0.5], ["Sb", "6c", 0, 0, 0.2471]]}}, "values": {"formation_energy_eV_per_atom": -0.42, "energy_above_hull_meV_per_atom": 0, "cohesive_energy_eV_per_atom": 2.6, "band_gap_eV": 1.48, "gap_is_direct": false, "least_direct_gap_eV": 1.67, "density_g_per_cm3": 5.54, "volume_Å3_per_atom": 36.21, "magnetic_order": "none", "formation_energy_with_spin_orbit_eV_per_atom": -0.419, "band_gap_with_spin_orbit_eV": 1.45, "least_direct_gap_with_spin_orbit_eV": 1.66, "dimensions_of_bonding": 3, "is_polar": false, "nearest_neighbours_Å": {"Ag–Sb": 2.7, "Cs–Sb": 3.78, "Cs–Cs": 3.96}, "neighbours": {"Cs1": "6 Cs at 4.24 Å, 6 Sb at 4.27 Å and 6 Ag at 4.28 Å", "Cs2": "4 Sb (1 at 3.78 and 3 at 3.81 Å), 6 Ag at 3.85 Å and 4 Cs (1 at 3.96 and 3 at 4.24 Å)", "Ag": "2 Sb at 2.70 Å (180° apart), 4 Ag at 3.30 Å and 6 Cs (4 at 3.85 and 2 at 4.28 Å)", "Sb": "3 Ag at 2.70 Å and 7 Cs (1 at 3.78, 3 at 3.81 and 3 at 4.27 Å)"}, "lowest_mixture_of_other_formulas": [{"formula": "Cs2AgSb", "space_group": "Cmcm", "share_of_atoms": 0.5, "formation_energy_eV_per_atom": -0.504, "structure_is_by_analogy": true}, {"formula": "CsSb", "space_group": "P2_12_12_1", "share_of_atoms": 0.25, "formation_energy_eV_per_atom": -0.621, "structure_is_from": "the Materials Project"}, {"formula": "Ag", "share_of_atoms": 0.25}], "energy_above_that_mixture_meV_per_atom": -13}, "notes_on_the_results": {"notes": ["The relaxed crystal is itself among the listed phases, one from OQMD.", "No moments survive from a start with parallel spins.", "The band gap is indirect, from a point near k = (0.21, 0.4, 1) to the zone-boundary point k = (0, 0, 1.5). The least direct gap lies at the zone-boundary point k = (0, 0.5, 1). Here k is in the reciprocal axes of the conventional cell."], "on_the_method": {"known_error": "On compounds with a large volume per atom in our tests, it missed measured formation enthalpies by 0.06 eV per atom and volumes by 1.7% on average. Its competing phases and elements may have used any of our builds. Put on one zero, their energies agreed within 0.13 meV per atom in nine of ten, but about one magnetic run in fifty ended in another state."}}, "run_times": {"relaxation_and_ground_state": ["r²SCAN+rVV10 single point, 2 runs (8 atoms): 7 s (25 k-points) and 10 s (36 k-points, spin-polarised) on 4 vCPUs (Intel Xeon).", "r²SCAN+rVV10 relaxation (8 atoms, 36 k-points, 6 steps): 14 s on 4 vCPUs (Intel Xeon).", "r²SCAN+rVV10 relaxation (8 atoms, 196 k-points, 4 steps): 10 s on 16 vCPUs (AMD EPYC).", "r²SCAN+rVV10 single point with band energies, 2 runs (8 atoms, 36 k-points): 13 s (bands at 18 k-points) and 19 s (bands at 40 k-points) on 4 vCPUs (Intel Xeon).", "r²SCAN+rVV10+SOC single point with band energies (8 atoms, 25 k-points, bands at 10 k-points): 6 s on 16 vCPUs (Intel Xeon).", "Together these used 8.5 vCPU-minutes."]}}